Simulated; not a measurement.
{"formula": "Eu2TeBr2", "space_group": "R-3m", "property": "Mössbauer parameters", "of": {"nucleus": "151Eu"}, "method": {"name": "r²SCAN+rVV10", "program": "dft", "known_error": "In our tests its isomer shifts missed 26 measured ones by 1.3 mm/s on average, of a range of 14."}, "notes": ["The parameters are for atoms at rest. Velocities are for the γ ray of 21.54 keV. The coupling is eQVzz, for the ground level's tabulated quadrupole moment Q of +903 mb (Stone, IAEA, INDC(NDS)-0833, 2021).", "The isomer shift is against EuF₃, from the density at the nucleus by a straight line that is fitted to the measured shifts of 26 sites. It spreads the shifts of Eu(II) about half as widely again as they are measured. For Eu(III) it has held only in oxides and a fluoride. Beside Cl and Br, r²SCAN left that ion partly divalent, and its shift 4 mm/s too low. We haven't compared this nucleus's calculated couplings with measured ones.", "Spin–orbit coupling is left out, which can move the gradients at and beside Eu and Te. In our tests it moved some heavy elements' by next to nothing, and Bi's in Bi₂Se₃ by over half.", "The gradients are those of the magnetic state, whose order, uneven filling of the orbitals or slight distortion can give a site a gradient or an asymmetry that the structure's symmetry forbids.", "The remaining notes are on the crystal's structure and ground state.", "r²SCAN can make the volume of a compound of divalent Eu 5% too small.", "r²SCAN puts europium's filled 4f states too high, so the real gap may be much wider than r²SCAN's.", "The ground state's two gaps alone don't show whether spin–orbit coupling has inverted the bands.", "With spin–orbit coupling a gap in r²SCAN+rVV10 is usually too narrow, unless the bands are inverted, so it needn't be nearer the real one than the gap without.", "r²SCAN+rVV10 can choose the wrong magnetic order, or give one to a crystal that really has none."], "caution": "The crystal's structure or ground state is in some doubt; see the notes after the results.", "structure": {"cell": {"a": 4.531, "c": 29.632}, "sites": [["Eu", "6c", 0, 0, 0.3987], ["Te", "3a", 0, 0, 0], ["Br", "6c", 0, 0, 0.2168]], "relaxed_in": "r²SCAN+rVV10", "starting_structure": "a calculated one from the Alexandria database"}, "values": {"sites": {"Eu": {"isomer_shift_mm_per_s": -12.9, "quadrupole_coupling_mm_per_s": 3.81, "Vzz_1e21_V_per_m2": 3.03, "asymmetry": 0, "Vzz_axis": "along c"}}}, "ground_state": {"method": "r²SCAN+rVV10", "program": "dft", "energy_above_hull_meV_per_atom": 47, "magnetic_order": "ferromagnetic", "kind_of_order_is_decided_in_this_method": false}, "notes_on_the_results": {"notes": ["No hyperfine field is given, since in our tests at Eu and Gd its contact part was 3 to 8 times the whole measured field.", "The remaining notes are on the crystal's structure and ground state.", "The magnetic order is undecided, since the lowest states are too close to rank with confidence.", "The gap depends on the order: in r²SCAN+rVV10 and on the same k-points, another state, with opposed spins and no net moment, has a gap that is 0.07 eV wider."]}, "run_times": {"this_property": ["r²SCAN+rVV10 single point with electric field gradients (5 atoms, 256 k-points, spin-polarised): 52 s on 4 vCPUs (Intel Xeon)."]}}